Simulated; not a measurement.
{"series": "the Si 2p line of Si that is bonded to four O at an interface, from that of the Si₀.₇₅Ge₀.₂₅ there, by the stack", "what_changes": "the stack, and the atom's own place and strain", "about": "These values are gathered from the members' own records, and the series may have further members that aren't given here. A pair of members is compared in the methods that have both. The methods disagree on it if two put it in opposite orders, each by more than any stated margin, and it's otherwise too close to tell if one is within that margin. Signs are counted likewise. A percentage is null where the mean size is within the margin. Agreement between methods doesn't show that they're right.", "quantities": [{"quantity": "its shift, in eV", "methods_and_checks": ["XPS binding energies by ΔSCF in VASP 6.6.1, with plane waves to 420 eV and PAW potentials, in the screened hybrid HSE06, the meta-GGA r²SCAN and the GGA PBEsol, each self-consistent. A binding energy is the total energy with one core electron taken from one atom, less the ground state's, with the atoms held. The valence electrons relax about the hole. The hole is spherical and has no spin, and the other core electrons are frozen, so there are no multiplets, spin–orbit splittings, satellites or widths. The structures were relaxed beforehand in our DFT code's HSE06. The runs have the one k-point (¼, ¼, ¼). The electron leaves the cell, and the hole's periodic images are removed by this study's own solution of Komsa and Pasquarello's model, with the layers' calculated optical permittivities. That leaves a lone hole at its nearest interface, with the thick layer on each side going on for ever, and with any layer of under 8.5 Å between them as it is. No layer has free carriers. Each binding energy is calculated as a difference from the same line in a gas, and put on an absolute scale by the measured Si 2p at 107.3 eV in SiH₄ (as given in Ozaki, arXiv:1607.05544, 2016). A shift uses no measured value. The valence edge of Si₀.₇₅Ge₀.₂₅ is its bulk's, at the layer's middle in the clean stack, in each functional's own bands, and a crystal's includes spin–orbit coupling. Its distance from this cell's last filled level is our DFT code's, with r²SCAN's for PBEsol. A measurement from the Fermi level is higher by that level's height over the edge. Against measurements, this study's HSE06 values (r²SCAN's at metals) were off on average by 0.32 eV (28.4%) in 55 shifts of atoms at interfaces or defects (with the right sign in 50 of the 51 of 0.3 eV or more), 0.33 eV (12.1%) in 16 shifts between layers (with the right sign in 16 of the 16 of 0.3 eV or more) and 0.42 eV (42% of a typical shift of 1 eV) in 38 lines counted from another element's or from a metal's Fermi level. Our marks are 25% with nine right signs in ten for each of the first two groups, and 0.5 eV for the third. By those, the first misses. Without GeO₂'s values, whose miss led us to change Ge's PAW file, the first group was 0.29 eV (26.6%) off, and the first misses. 49 more measured values have no calculated one. A measured peak's assignment to a bonding is itself often inferred, and some were measured on another shell, as Ga's and Ge's 3d. Of the shifts in the first two groups, Si's 36 were 0.20 eV (10.8%) off. As a test of the frozen core, HSE06's shifts between gas molecules were set against all-electron ΔSCF in PySCF: Si 2p was, on average over 5 shifts, 0.26 eV (12%) too large. Each value is one atom's, in one small model, and atoms of one bonding differ by a few tenths of an eV in a glass. The core is frozen but for the hole."], "members": [{"member": "Si123 in a stack of SiO₂ on strained Si₀.₇₅Ge₀.₂₅(001), 1.1 Å into the amorphous SiO₂ from interface 1", "note": "The disorder of so small a cell leaves a built-in field of about 0.5 V/nm in the film, in HSE06, which shifts its levels with depth. The alloy's order has two planes of pure Si and two of half Ge in turn, which a trend with depth will follow. The three planes beside interface 2 have no Ge.", "HSE06": 3.62, "r²SCAN": 3.73, "PBEsol": 3.34}, {"member": "Si126 in a stack of SiO₂ on relaxed Si₀.₇₅Ge₀.₂₅(001), 1.4 Å into the amorphous SiO₂ from interface 2", "note": "The alloy's order has two planes of pure Si and two of half Ge in turn, which a trend with depth will follow.", "HSE06": 3.44, "r²SCAN": 3.54, "PBEsol": 3.16}, {"member": "Si254 in a stack of HfO₂/SiO₂ on Si₀.₇₅Ge₀.₂₅(001), 2.5 Å into the amorphous SiO₂ from interface 2", "HSE06": 3.59, "r²SCAN": 3.68, "PBEsol": 3.31}, {"member": "Si257 in a stack of HfO₂/SiO₂ on Si₀.₇₅Ge₀.₂₅(001), 2.4 Å into the amorphous SiO₂ from interface 4", "HSE06": 3.88, "r²SCAN": 3.97, "PBEsol": 3.57}, {"member": "Si275 in a stack of HfO₂/SiO₂ on Si₀.₇₅Ge₀.₂₅(001), 1.8 Å into the amorphous SiO₂ from interface 1", "HSE06": 3.7, "r²SCAN": 3.79, "PBEsol": 3.4}], "agreement": {"margin": 0.1, "all methods": {"on_each_member's_sign": {"agree": 5, "disagree": 0}, "on_each_pair's_order": {"agree": 7, "disagree": 0, "too_close_to_tell": 3}}, "r²SCAN against HSE06": {"on_each_member's_sign": {"agree": 5, "disagree": 0}, "on_each_pair's_order": {"agree": 8, "disagree": 0, "too_close_to_tell": 2}, "mean_difference": 0.096, "mean_absolute_difference_as_percent_of_the_mean_size": 2.6, "mean_absolute_difference_in_changes_between_members_as_percent_of_their_mean_size": 5.1}, "PBEsol against HSE06": {"on_each_member's_sign": {"agree": 5, "disagree": 0}, "on_each_pair's_order": {"agree": 7, "disagree": 0, "too_close_to_tell": 3}, "mean_difference": -0.29, "mean_absolute_difference_as_percent_of_the_mean_size": 8.0, "mean_absolute_difference_in_changes_between_members_as_percent_of_their_mean_size": 8.1}}}]}